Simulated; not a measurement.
{"formula": "Ag2SnV3S6", "space_group": "P-62m", "property": "magnetic ordering temperature, exchange couplings and magnons", "method": {"name": "r²SCAN linear response, with a classical Monte Carlo", "program": "The DFT code and UppASD 6.0.2"}, "notes": ["The spins are turned slightly, with all the electrons free to relax, and the energy is mapped on E = −Σ J e·e over pairs of unit vectors, so a positive J favours parallel spins.", "The response is on a k-mesh of 250 points, with 252 empty bands and a smearing of 0.1 eV.", "The model leaves out anisotropy, which can hold a collinear order against a small gain.", "The Curie–Weiss temperature is much rougher than an ordering temperature, and can have the wrong sign where couplings compete.", "A coupling's neighbours are the number of such pairs that an atom of its first site has, on average.", "The values leave out spin–orbit coupling.", "The remaining notes are on the crystal's structure and ground state.", "Without a U, r²SCAN can turn an insulating sulfide or selenide with moments into a metal, as r²SCAN did GaV₄S₈ in our tests, though most such metals had no gap in HSE06 either."], "caution": "Some of these results are doubtful; see the notes after them.", "values": {"neel_temperature_K": null, "mean_field_temperature_K": null, "curie_weiss_temperature_K": -68, "model_keeps_the_order": false, "magnon_bandwidth_meV": null, "mean_spins_with_what_they_induce_μB": {"V": 0.59}, "chief_couplings": [{"pair": "V–V", "distance_Å": 3.15, "neighbours": 1.33, "spins": "opposed", "J_meV": -2.95}, {"pair": "V–V", "distance_Å": 3.15, "neighbours": 2.67, "spins": "half opposed", "J_meV": -1.61}, {"pair": "V–V", "distance_Å": 3.23, "neighbours": 2, "spins": "67% opposed", "J_meV": -2.87}, {"pair": "V–V", "distance_Å": 5.5, "neighbours": 6, "spins": "67% opposed", "J_meV": {"from": -2.95, "to": -1.85}}, {"pair": "V–V", "distance_Å": 6.3, "neighbours": 2, "spins": "parallel", "J_meV": 1.86}, {"pair": "V–V", "distance_Å": 6.38, "neighbours": 4, "spins": "parallel", "J_meV": {"from": 0.59, "to": 1.06}}, {"pair": "V–V", "distance_Å": 8.46, "neighbours": 4, "spins": "67% opposed", "J_meV": 0.5}, {"pair": "V–V", "distance_Å": 9.79, "neighbours": 2.67, "spins": "parallel", "J_meV": 0.17}, {"pair": "V–V", "distance_Å": 9.79, "neighbours": 5.33, "spins": "opposed", "J_meV": 0.1}, {"pair": "V–V", "distance_Å": 9.79, "neighbours": 4, "spins": "67% opposed", "J_meV": -0.01}, {"pair": "V–V", "distance_Å": 11.01, "neighbours": 6, "spins": "parallel", "J_meV": {"from": 0.18, "to": 0.51}}]}, "structure": {"cell": {"a": 5.503, "c": 8.099}, "sites": [["Ag", "2c", "1/3", "2/3", 0], ["Sn", "1a", 0, 0, 0], ["V", "3g", 0.3393, 0, 0.5], ["S", "2e", 0, 0, 0.3285], ["S", "4h", "1/3", "2/3", 0.3177]], "relaxed_in": "r²SCAN", "starting_structure": "a calculated one, made by putting other elements into a structure from the Materials Project or the Crystallography Open Database and relaxing it with the learned potential PET-OMat"}, "ground_state": {"method": "r²SCAN", "program": "dft", "energy_above_hull_meV_per_atom": 130, "magnetic_order": "antiferromagnetic"}, "notes_on_the_results": {"notes": ["With all its spins parallel, the crystal lies 4.5 meV per spin above this order in r²SCAN, which is far less than in the model. So its spins don't follow the model, and none of these values can be relied on.", "In this calculation it is a metal.", "All of one atom's couplings add up to: V +18.3 meV. In such a sum each counts as positive where it favours this order. The model fades them out between 7 and 14 Å, and each sum is of the faded ones, though the chief couplings are given whole. Pairs that the crystal's symmetry relates have different couplings in this order, which no Heisenberg model on a rigid lattice would give. The couplings are therefore averaged for all but the magnons, and then add up to: V +15.9 meV. In the model, parallel spins lie 17 meV per spin above this order, with the structure held.", "Cooled in UppASD, the model ends in a spiral or canted state, 0.27 meV per spin below this order. That gain is 3.3% of the cooled state's energy. In that state the V–V pairs at 5.50 Å that are opposed in this order have a mean cosine of −0.34, and the V–V pairs at 5.50 Å that are parallel in this order have a mean cosine of −0.32.", "In a classical Monte Carlo (UppASD) the cooled state orders at 33 K, against 63 K in mean field. Since that state isn't the collinear order that was calculated, neither of its temperatures is given as a value. Couplings from small turns may not hold so far from the calculated order, so they suggest only that turning some spins would lower it. In one direction its order has next to no stiffness, since its layers or chains are hardly coupled or since couplings cancel, and a lone layer or chain of such spins never quite orders. So the Monte Carlo's figure is only an estimate: the temperature at which the order spreads across the finite sample that was simulated, or across one of its layers. Whether and where the real crystal orders would depend on its anisotropy and on quantum fluctuations, which are left out.", "The remaining notes are on the crystal's structure and ground state.", "DFT often gives a metal weak moments that the real one lacks, so this one's may not be real.", "In its magnetic order, a distortion shifts atoms by up to 0.02 Å, which is averaged out in the structure that is given."]}, "run_times": {"this_property": ["r²SCAN single point (24 atoms, 54 k-points, spin-polarised, light settings): 15 s on 16 vCPUs (AMD EPYC).", "r²SCAN single point with exchange couplings (24 atoms, 250 k-points, spin-polarised): 58 min on 32 vCPUs (AMD EPYC).", "UppASD, classical Heisenberg Monte Carlo temperature scan with the model's ground state and spin waves (6 spins and 498 couplings per cell, supercells of some thousands of spins): 76 s on 16 vCPUs (AMD EPYC).", "Together these used 31 vCPU-hours."]}}